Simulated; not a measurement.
{"formula": "BaIr(PO4)2", "space_group": "C2/m", "property": "orbital make-up of the electronic states", "method": {"name": "r²SCAN, with Löwdin's projections of the states", "program": "our DFT code", "known_error": "In our tests on 61 crystals, our DFT code and VASP agreed within 0.05 eV on a centre and 1 point on a share nine times in ten, but another choice of orbitals often changes a share by 10 to 60% of itself, and typically moves a centre by 0.1 eV, or by 0.3 for an early metal's d and 0.7 for a metal's p."}, "notes": ["Our DFT code projects the states on free atoms' orbitals, made orthogonal by Löwdin's method, and our own script averages over energy, so counts and shares are approximate.", "A shell's centre is the mean energy of the middle 80% of its filled states, over all its element's atoms, and its marks are the means around their 10% and 90% points. Its count includes its share of the bonds, so a formally empty shell has one too.", "What a shell has below the lowest energy that is counted, as in the 2s bands of N, O and F, is left out, so its count can be short.", "Energies are from the valence-band top, and states are counted down to −12 eV, or −17 for Ba 5p. A shell may have gaps between its marks, so its centre is a mean and needn't be a level. Weight in a distant band can pull a mark far out, and the centre too.", "The shares of the highest filled and the lowest empty state are means over any states that are degenerate with them. Those within 0.3 eV can differ, since a flatter band nearby can outweigh that state.", "The rest of the states lies in shells that aren't named, such as most elements' outer s, or in no orbital, as between the atoms. Most metals' empty p shells aren't projected on, so their neighbours' counts and shares take in part of that weight.", "The empty d shell of Ba is projected on for the shares, and not for the counts.", "The d shell of Ba is wide enough to take in part of the neighbours' states, so its weight in the filled states can be too high.", "These states are calculated without spin–orbit coupling, which would split Ba 5p and Ir 5d.", "The remaining notes are on the crystal's structure and ground state.", "The magnetic orders were compared without spin–orbit coupling, which is strong on Ir, and can change which is lowest.", "r²SCAN can choose the wrong magnetic order, or give one to a crystal that really has none."], "caution": "The crystal's structure or ground state is in some doubt; see the notes after the results.", "values": {"filled_shells": {"Ba 5p": {"electrons_per_atom": 6.0, "centre_eV": -11.66, "lower_mark_eV": -11.8, "upper_mark_eV": -10.5}, "Ir 5d": {"electrons_per_atom": 6.7, "centre_eV": -3.37, "lower_mark_eV": -8.4, "upper_mark_eV": -0.3}, "P 3p": {"electrons_per_atom": 1.1, "centre_eV": -6.55, "lower_mark_eV": -8.7, "upper_mark_eV": -3.5}, "O 2p": {"electrons_per_atom": 5.0, "centre_eV": -4.47, "lower_mark_eV": -8.4, "upper_mark_eV": -2.0}}, "shares_within_0.3_eV_of_the_valence_band_top_percent": {"Ir 5d": 56, "O 2p": 40, "Ba 5d": 1, "P 3p": 1, "the rest": 2}, "shares_within_0.3_eV_of_the_conduction_band_bottom_percent": {"Ir 5d": 60, "O 2p": 36, "P 3p": 1, "the rest": 2}, "shares_of_the_highest_filled_state_percent": {"Ir 5d": 53, "O 2p": 45, "the rest": 2}, "shares_of_the_lowest_empty_state_percent": {"Ir 5d": 63, "O 2p": 33, "P 3p": 1, "Ba 5d": 1, "the rest": 2}}, "structure": {"cell": {"a": 8.044, "b": 5.218, "c": 7.84, "beta": 95.53}, "sites": [["Ba", "2a", 0, 0, 0], ["Ir", "2c", 0, 0, 0.5], ["P", "4i", 0.3734, 0, 0.7016], ["O", "4i", 0.2428, 0, 0.5449], ["O", "4i", 0.3134, 0, 0.8785], ["O", "8j", 0.0158, 0.2572, 0.3115]], "relaxed_in": "r²SCAN", "starting_structure": "a calculated one, made by putting other elements into a structure from the Materials Project or the Crystallography Open Database and relaxing it with the learned potential PET-OMat"}, "ground_state": {"method": "r²SCAN", "program": "our DFT code", "energy_above_hull_meV_per_atom": 32, "magnetic_order": "antiferromagnetic", "kind_of_order_is_decided_in_this_method": false}, "notes_on_the_results": {"notes": ["The highest energy at which Ba 5p holds most of the states is −11.55 eV, and the next band begins 0.85 eV above that.", "The remaining notes are on the crystal's structure and ground state.", "In its magnetic order, a distortion strains the crystal by up to 0.4% and shifts atoms by up to 0.03 Å, which is averaged out in the structure that is given.", "Without a U, the gap in r²SCAN of a compound with moments on an open d shell can be several times too narrow."]}, "run_times": {"this_property": ["Our DFT code, r²SCAN single point with density of states, 2 runs (24 atoms, 96 k-points, 588-point k-mesh for the density of states, spin-polarised): 2.0 to 5.6 min each on 16 vCPUs.", "Of these, the runs added for the analysis of the shells (methods run: r²SCAN) used 89 vCPU-minutes.", "Of these, the runs added for the analysis of the band edges (methods run: r²SCAN) used 32 vCPU-minutes.", "A calculation may also rest on runs that weren't added for it."]}}